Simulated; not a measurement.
{"formula": "C14H12ClIN2O4", "space_group": "P-1", "property": "orbital make-up of the electronic states", "method": {"name": "r²SCAN+rVV10, with Löwdin's projections of the states", "program": "our DFT code", "known_error": "In our tests on 61 crystals, our DFT code and VASP agreed within 0.05 eV on a centre and 1 point on a share nine times in ten, but another choice of orbitals often changes a share by 10 to 60% of itself, and typically moves a centre by 0.1 eV, or by 0.3 for an early metal's d and 0.7 for a metal's p."}, "notes": ["Our DFT code projects the states on free atoms' orbitals, made orthogonal by Löwdin's method, and our own script averages over energy, so counts and shares are approximate.", "A shell's centre is the mean energy of the middle 80% of its filled states, over all its element's atoms, and its marks are the means around their 10% and 90% points. Its count includes its share of the bonds, so a formally empty shell has one too.", "What a shell has below the lowest energy that is counted, as in the 2s bands of N, O and F, is left out, so its count can be short.", "Energies are from the valence-band top, and states are counted down to −12 eV. A shell may have gaps between its marks, so its centre is a mean and needn't be a level. Weight in a distant band can pull a mark far out, and the centre too.", "The shares of the highest filled and the lowest empty state are means over any states that are degenerate with them. Those within 0.3 eV can differ, since a flatter band nearby can outweigh that state.", "The rest of the states lies in shells that aren't named, such as most elements' outer s, or in no orbital, as between the atoms.", "These states are calculated without spin–orbit coupling, which would split I 5p.", "The remaining notes are on the crystal's structure and ground state.", "In a crystal of molecules, the gap in r²SCAN+rVV10 was typically 35 to 45% narrower than by G₀W₀ in our tests."], "values": {"filled_shells": {"C 2p": {"electrons_per_atom": 2.6, "centre_eV": -4.73, "lower_mark_eV": -8.8, "upper_mark_eV": -1.0}, "H 1s": {"electrons_per_atom": 0.7, "centre_eV": -4.89, "lower_mark_eV": -9.3, "upper_mark_eV": -2.4}, "O 2p": {"electrons_per_atom": 4.4, "centre_eV": -3.47, "lower_mark_eV": -7.2, "upper_mark_eV": -0.7}, "N 2p": {"electrons_per_atom": 3.1, "centre_eV": -4.5, "lower_mark_eV": -9.9, "upper_mark_eV": -0.7}, "I 5p": {"electrons_per_atom": 4.8, "centre_eV": -1.45, "lower_mark_eV": -4.7, "upper_mark_eV": -0.1}, "Cl 3p": {"electrons_per_atom": 5.0, "centre_eV": -2.76, "lower_mark_eV": -6.0, "upper_mark_eV": -0.8}}, "shares_within_0.3_eV_of_the_valence_band_top_percent": {"C 2p": 41, "I 5p": 30, "N 2p": 11, "Cl 3p": 9, "O 2p": 7, "H 1s": 1, "the rest": 1}, "shares_within_0.3_eV_of_the_conduction_band_bottom_percent": {"C 2p": 51, "O 2p": 23, "N 2p": 19, "H 1s": 1, "I 5p": 1, "the rest": 5}, "shares_of_the_highest_filled_state_percent": {"I 5p": 38, "C 2p": 36, "N 2p": 16, "O 2p": 4, "Cl 3p": 4, "the rest": 1}, "shares_of_the_lowest_empty_state_percent": {"C 2p": 58, "O 2p": 25, "N 2p": 10, "H 1s": 1, "the rest": 5}}, "structure": {"cell": {"a": 8.235, "b": 9.741, "c": 10.078, "alpha": 111.16, "beta": 97.46, "gamma": 93.69}, "sites": [["C", "2i", -0.0004, 0.2768, 0.4454], ["C", "2i", 0.0176, 0.6876, 0.6797], ["C", "2i", 0.0977, 0.4097, 0.2826], ["C", "2i", 0.1356, 0.3182, 0.5675], ["C", "2i", 0.1477, 0.8083, 0.5687], ["C", "2i", 0.1703, 0.4872, 0.1025], ["C", "2i", 0.233, 0.1249, 0.8654], ["C", "2i", 0.3075, 0.9179, 0.1113], ["C", "2i", 0.3107, 0.0679, 0.1925], ["C", "2i", 0.3906, 0.0584, 0.8441], ["C", "2i", 0.3946, 0.9085, 0.7622], ["C", "2i", 0.422, 0.3648, 0.6398], ["C", "2i", 0.4555, 0.8575, 0.0954], ["C", "2i", 0.4605, 0.1558, 0.2568], ["H", "2i", 0.1409, 0.6001, 0.1532], ["H", "2i", 0.1266, 0.0402, 0.8271], ["H", "2i", 0.1431, 0.4494, -0.0143], ["H", "2i", 0.1925, 0.8471, 0.059], ["H", "2i", 0.2347, 0.1889, 0.9795], ["H", "2i", 0.196, 0.116, 0.206], ["H", "2i", 0.2158, 0.2012, 0.8088], ["H", "2i", 0.2996, 0.4822, 0.1376], ["H", "2i", 0.4066, 0.473, 0.7177], ["H", "2i", 0.4328, 0.2857, 0.6933], ["H", "2i", 0.4652, 0.2726, 0.3214], ["H", "2i", 0.4704, 0.6279, 0.4102], ["O", "2i", 0.0675, 0.3879, 0.1425], ["O", "2i", 0.1161, 0.3494, 0.692], ["O", "2i", 0.2073, 0.4977, 0.3691], ["O", "2i", 0.2824, 0.315, 0.5252], ["N", "2i", 0.1632, 0.746, 0.7635], ["N", "2i", 0.2406, 0.8186, 0.6942], ["I", "2i", 0.226, 0.9124, 0.4392], ["Cl", "2i", 0.4481, 0.6692, 0.9981]], "relaxed_in": "r²SCAN+rVV10", "starting_structure": "a measured one from the Crystallography Open Database"}, "ground_state": {"method": "r²SCAN+rVV10", "program": "our DFT code", "energy_above_hull_meV_per_atom": 316, "magnetic_order": "none"}, "notes_on_the_results": {"notes": ["The remaining notes are on the crystal's structure and ground state.", "Its volume ends 6% smaller than in the measured structure from which it began. The calculation leaves out thermal and zero-point expansion."]}, "run_times": {"this_property": ["Our DFT code, r²SCAN+rVV10 single point with density of states (68 atoms, 3×3×3 k-mesh, 252-point k-mesh for the density of states): 2.1 min on 16 vCPUs (AMD EPYC)."]}}